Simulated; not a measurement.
{"formula": "TaV2Pt", "space_group": "Ama2", "property": "relaxed structure and formation energy", "method": {"name": "r²SCAN", "program": "our DFT code", "known_error": "On magnetic metals in our tests, it missed measured formation enthalpies by 0.08 eV per atom and volumes by 2% on average. Its competing phases and elements may have used any of our builds. Put on one zero, their energies agreed within 0.13 meV per atom in nine of ten, but about one magnetic run in fifty ended in another state."}, "notes": ["A learned potential took the relaxation's first steps, and DFT finished it. No distortion of lower symmetry was looked for, except any that an order of spins or orbitals brings, so the crystal may be unstable against one.", "The values with spin–orbit coupling rest on a further run, with no atom moved and the spins started along c. All the others leave it out. In our tests on six compounds, our DFT code and VASP differed by 0.01 eV per atom on average in the coupling's effect on the formation energy.", "The hull is built from a list of measured and predicted phases of these elements, in the same method. Most of those were relaxed by a learned potential and then loosely by DFT, which in a few left the potential's cell as it was.", "In our tests the cohesive energies of 22 transition metals missed by 0.4 eV per atom on average, and a compound carries its elements' errors in proportion.", "The states at the Fermi level are averaged over about 0.1 eV.", "A label such as V1 counts that element's sites, in the structure's order.", "The formation energy is relative to bcc Ta, bcc V and fcc Pt.", "Our list of phases has no other structure of this formula, so none was compared.", "r²SCAN can give a metal moments that are too large, or that the real one lacks, and can choose the wrong order."], "values": {"formation_energy_eV_per_atom": -0.474, "energy_above_hull_meV_per_atom": 7, "cohesive_energy_eV_per_atom": 6.22, "band_gap_eV": 0.0, "states_at_fermi_level_per_eV_per_atom": 0.86, "unenhanced_sommerfeld_coefficient_mJ_per_K2_per_mol_of_atoms": 2.02, "density_g_per_cm3": 13.16, "volume_Å3_per_atom": 15.08, "magnetic_order": "antiferromagnetic", "kind_of_order_is_decided_in_this_method": true, "net_moment_μB_per_formula_unit": 0.0, "formation_energy_with_spin_orbit_eV_per_atom": -0.488, "band_gap_with_spin_orbit_eV": 0.0, "states_at_fermi_level_with_spin_orbit_per_eV_per_atom": 0.85, "dimensions_of_bonding": 3, "is_polar": true, "nearest_neighbours_Å": {"V–V": 2.46, "Ta–V": 2.47, "V–Pt": 2.72}, "neighbours": {"Ta": "8 V (2 at 2.47 to 2.49 and 6 at 3.00 to 3.08 Å), 4 Pt (1 at 2.74, 2 at 2.75 and 1 at 2.81 Å) and 2 Ta at 3.05 Å", "V1": "6 V (2 at 2.46, 2 at 2.97 and 2 at 3.08 Å), 4 Pt (2 at 2.73 and 2 at 2.79 Å) and 4 Ta (2 at 3.00 and 2 at 3.08 Å)", "V2": "4 Ta (1 at 2.47, 1 at 2.49 and 2 at 3.02 Å), 4 Pt (1 at 2.72, 2 at 2.76 and 1 at 2.79 Å) and 6 V (4 at 2.97 and 2 at 3.08 Å)", "Pt": "8 V at 2.72 to 2.79 Å and 4 Ta (1 at 2.74, 2 at 2.75 and 1 at 2.81 Å) [icosahedron]"}, "lowest_mixture_of_other_formulas": [{"formula": "V3Pt", "space_group": "Pm-3n", "share_of_atoms": 0.667, "formation_energy_eV_per_atom": -0.492, "structure_is_from": "the Materials Project"}, {"formula": "Ta3Pt", "space_group": "Pm-3n", "share_of_atoms": 0.333, "formation_energy_eV_per_atom": -0.46, "structure_is_by_analogy": true}], "energy_above_that_mixture_meV_per_atom": 7}, "structure": {"cell": {"a": 4.92, "b": 7.016, "c": 6.987}, "sites": [["Ta", "4b", 0.25, 0.1288, 0], ["V", "4a", 0, 0, 0.3823], ["V", "4b", 0.25, 0.3808, 0.2499], ["Pt", "4b", 0.25, 0.2491, 0.6264]], "relaxed_in": "r²SCAN", "before_relaxation": {"source": "a calculated one from the Open Quantum Materials Database", "space_group": "Ama2", "cell": {"a": 4.901, "b": 7.033, "c": 6.988}, "sites": [["Ta", "4b", 0.25, 0.1293, 0], ["V", "4a", 0, 0, 0.382], ["V", "4b", 0.25, 0.3816, 0.2476], ["Pt", "4b", 0.25, 0.249, 0.6258]]}}, "run_times": {"relaxation_and_ground_state": ["The learned potential PET-OMat, first guess at the structure, which DFT may not use (8 atoms): 9 s on 4 vCPUs (AMD EPYC).", "Our DFT code, r²SCAN single point, 6 runs (8 atoms): from 16 s (360 k-points, light settings) to 64 s (360 k-points, spin-polarised, light settings) on 4 vCPUs (AMD EPYC), summing to 3.2 min.", "Our DFT code, r²SCAN single point, 9 runs (spin-polarised): from 16 s (8 atoms, 360 k-points, light settings) to 50 s (16 atoms, 180 k-points, light settings) on 16 vCPUs (AMD EPYC), summing to 4.5 min.", "Our DFT code, r²SCAN relaxation, 4 runs (8 atoms, 320 k-points, spin-polarised): from 22 s (5 steps) to 34 s (6 steps) on 16 vCPUs (AMD EPYC), summing to 1.9 min.", "Our DFT code, r²SCAN single point, 4 runs (16 atoms, spin-polarised, light settings): from 52 s (180 k-points) to 2.2 min (192 k-points) on 16 vCPUs (AMD EPYC), summing to 5.9 min.", "Our DFT code, r²SCAN single point with band energies (8 atoms, 700 k-points, bands at 497 k-points, spin-polarised): 44 s on 16 vCPUs (AMD EPYC).", "Our DFT code, r²SCAN single point with density of states (8 atoms, 216 k-points, 1,728-point k-mesh for the density of states, spin-polarised): 32 s on 16 vCPUs (AMD EPYC).", "Our DFT code, r²SCAN+SOC single point with density of states (8 atoms, 216 k-points, 1,728-point k-mesh for the density of states): 62 s on 16 vCPUs (AMD EPYC).", "Together these used 4.1 vCPU-hours."]}}